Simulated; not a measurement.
{"formula": "La3Pd3Ge", "space_group": "Imm2", "property": "electric field gradients and quadrupole couplings", "method": {"name": "r²SCAN", "program": "our DFT code", "known_error": "In our tests on 74 crystals, 83 quadrupole couplings of various elements lay typically 10% from the measured ones, and within 25% four times in five, though small ones can be far off."}, "notes": ["The gradients are for atoms at rest. Vzz is the tensor's principal value of largest size. A coupling is the size of eQVzz/h, for the isotope's tabulated quadrupole moment Q (Stone, IAEA, INDC(NDS)-0833, 2021). A site's number counts its element's sites in the structure's order."], "caution": "Some of these results are doubtful; see the notes after them.", "structure": {"cell": {"a": 4.19, "b": 4.349, "c": 19.058}, "sites": [["La", "2a", 0, 0, 0], ["La", "2a", 0, 0, 0.3626], ["La", "2b", 0, 0.5, 0.1797], ["Pd", "2a", 0, 0, 0.5383], ["Pd", "2a", 0, 0, 0.8368], ["Pd", "2b", 0, 0.5, 0.7479], ["Ge", "2b", 0, 0.5, 0.6175]], "relaxed_in": "r²SCAN", "starting_structure": "a calculated one from the Alexandria database"}, "values": {"sites": {"La1": {"Vzz_1e21_V_per_m2": 6.83, "asymmetry": 0.47, "Vzz_axis": "along b", "isotope": "139La", "quadrupole_coupling_size_MHz": 34.0, "highest_NQR_line_MHz": 7.12}, "La2": {"Vzz_1e21_V_per_m2": -3.48, "asymmetry": 0.51, "Vzz_axis": "along a", "isotope": "139La", "quadrupole_coupling_size_MHz": 17.3, "highest_NQR_line_MHz": 3.61}, "La3": {"Vzz_1e21_V_per_m2": 7.84, "asymmetry": 0.04, "Vzz_axis": "along c", "isotope": "139La", "quadrupole_coupling_size_MHz": 39.1, "highest_NQR_line_MHz": 8.37}, "Pd1": {"Vzz_1e21_V_per_m2": 13.1, "asymmetry": 0.36, "isotope": "105Pd", "quadrupole_coupling_size_MHz": 209, "highest_NQR_line_MHz": 61.4}, "Pd2": {"Vzz_1e21_V_per_m2": 7.2, "asymmetry": 0.49, "isotope": "105Pd", "quadrupole_coupling_size_MHz": 115, "highest_NQR_line_MHz": 33.1}, "Pd3": {"Vzz_1e21_V_per_m2": 10.3, "asymmetry": 0.37, "isotope": "105Pd", "quadrupole_coupling_size_MHz": 164, "highest_NQR_line_MHz": 48.1}, "Ge": {"Vzz_1e21_V_per_m2": -6.36, "asymmetry": 0.16, "isotope": "73Ge", "quadrupole_coupling_size_MHz": 30.2, "highest_NQR_line_MHz": 5.02}}}, "ground_state": {"method": "r²SCAN", "program": "our DFT code", "energy_above_hull_meV_per_atom": 37, "magnetic_order": "none"}, "notes_on_the_results": {"notes": ["The gradient at Pd1, Pd2 and Pd3 is what is left of large parts that cancel. In our repeats of gradients over 0.3 × 10²¹ V/m² that passed our other checks, our DFT code's and VASP's sizes differed by over a quarter at 3 of 36 sites of Pd and 12 of 55 of Pt.", "At Pd1, Pd2, Pd3 and Ge, a coarser mesh of k-points may change the gradient by up to a quarter, or by 0.04 × 10²¹ V/m² where it is small."]}, "run_times": {"this_property": ["Our DFT code, r²SCAN single point with electric field gradients, 2 runs (7 atoms): 21 s (1,125 k-points) and 48 s (2,352 k-points) on 16 vCPUs (AMD EPYC)."]}}